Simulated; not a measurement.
{"material": "amorphous SiO₂/largely crystalline HfO₂ with an oxide layer of 50% Ta and 50% Y", "family": "dipole layers between amorphous silica and largely crystalline hafnia", "design": {"dopant": "Y", "codopant": "Ta", "share": 50}, "added_cations_1e14_per_cm2": {"Ta": 3.63, "Y": 3.63}, "method": "Learned potentials made this structure. NEP89 quenched the two films, and PET-MAD relaxed them, and then, with every mass set to 25 u, melted the middle of the stack at 5000 K, held it at 3200 K for 4.5 ps, cooled it to 1400 K in 9 ps and then to 100 K, and relaxed it. r²SCAN at 500 eV (PAW, Γ point, dipole correction) then relaxed it for up to 12 steps, towards 0.12 eV/Å. Atoms tagged 0 stayed where the potentials put them, and those tagged 2 moved as one body. The undoped stacks' and crystalline oxides' values were calculated beforehand in the DFT code, with the same PAW files. A threshold shift is the vacuum step of a blank, which is the same stack with a layer of HfO₂, less this stack's.", "check_against_measurements": "This method missed its check: for six elements, differences between mean shifts were 0.32 V off, where 0.25 was allowed and predicting no change gives 0.44. That supports a large change's direction, and not its size. The other quantities are unchecked. Measured with Y alone, in other stacks: −0.14 V for 0.1 nm of its oxide, and −0.22 V for 0.7 nm (Zheng et al., IEEE Transactions on Electron Devices, 2022).", "limits": "There is no silicon channel, gate metal or fixed charge, and the layer was put at the interface by hand. The potentials have no explicit long-range electrostatics. PET-MAD's energies favour large dipoles more than r²SCAN's do, so it probably exaggerates differences between layers. The slab's free faces can set its gap. The melt's height is fixed by an assumed volume for each oxide, which the added thickness mostly repeats.", "note": "This is one small glass. Its step scatters from glass to glass by 0.6 to 1.2 V, depending on the layer, so only the mean of many is a prediction. A state's shares are as the DFT code divides it among the atoms, and another division would give other shares.", "zero_of_the_shifts": "The blank only adds HfO₂ to HfO₂, which should shift nothing, yet its vacuum step lies 0.26 ± 0.05 V from that of the stack with no layer, for an unknown cause. So the zero of these shifts is unsure by about that much, and those from the blank were mostly more negative than the measured ones. This layer's mean shift is negative from the blank and positive from the stack with no layer, so the calculation doesn't show which way it moves a threshold.", "threshold_shift_of_all_cells_V": {"mean": -0.255, "standard_error": 0.076, "cells": 125, "mean_from_the_stack_with_no_layer": 0.014}, "r2SCAN": {"vacuum_step_hafnia_less_silica_eV": -1.623, "slab_gap_eV": 4.226, "highest_filled_state_shares": {"Si": 0.04, "O": 0.94, "Hf": 0.0, "Y": 0.02, "Ta": 0.0}, "lowest_empty_state_shares": {"Si": 0.0, "O": 0.36, "Hf": 0.19, "Y": 0.03, "Ta": 0.42}, "threshold_shift_V": -0.352, "largest_force_left_eV_per_angstrom": 0.1, "dopants": {"Ta": {"effective_coordination_number": 5.04, "oxygen_bond_angstrom": 1.94, "share_of_its_oxygens_on_Si": 0.29, "share_of_its_oxygens_on_Hf": 0.67}, "Y": {"effective_coordination_number": 5.07, "oxygen_bond_angstrom": 2.253, "share_of_its_oxygens_on_Si": 0.45, "share_of_its_oxygens_on_Hf": 0.45}}, "Si_O_Si_bridges": 41, "oxygens_on_one_Si": 14, "O_O_bonds": 0}, "structure_from_the_learned_potentials": {"cell_angstrom": [10.5, 10.5, 30.0], "elements": "Si Si O O O Si O Si Si O O Si O O Si O O O O O O Si O O Si Si Si Si O O O Si O O O O Si O Si O O O O O Si O O O Si O O Si O Si O O Si O O O Si O Si O O O O O Si O Si O O O O Hf O Hf O Hf O O Hf O Hf Hf O O Hf O O O Hf O Hf O Hf O O O Hf O Hf O Hf Hf O Hf O O O O O O O O O O O O Hf O O O O Hf Hf O O Hf O O O Hf Hf Hf O Hf O O Hf O O O O Y O Y O Ta O O O Ta O O O Ta O O O O Ta Y O O Y O", "tags": "011011000100011110110110101111011001110111111100100100111010000011000100212111112222122221121212211111221112212111212121221212121222212221112211111111111111111111111111", "positions_angstrom": [[5.265, 9.789, 6.446], [7.593, 5.722, 9.508], [0.064, 4.853, 14.503], [4.364, 3.748, 6.85], [8.622, 5.089, 10.622], [0.968, 4.373, 13.279], [2.082, 4.79, 7.501], [4.171, 7.804, 8.459], [0.012, 1.104, 7.172], [4.017, 9.723, 11.91], [4.382, 6.175, 8.178], [0.307, 8.926, 6.181], [2.952, 1.602, 7.655], [8.822, 0.099, 11.161], [8.885, 8.997, 11.397], [5.287, 3.767, 11.202], [4.993, 5.874, 15.108], [5.263, 8.869, 7.823], [9.709, 2.579, 10.716], [2.459, 5.035, 13.445], [6.665, 4.502, 8.971], [3.766, 8.164, 11.587], [1.795, 2.932, 9.396], [0.81, 10.486, 6.284], [5.574, 10.248, 14.768], [8.231, 9.89, 6.418], [1.125, 8.718, 12.833], [6.535, 7.146, 11.965], [1.248, 2.748, 13.685], [1.504, 10.267, 12.443], [0.596, 0.721, 8.67], [6.66, 5.548, 14.62], [8.388, 2.002, 12.962], [3.448, 6.298, 5.81], [4.139, 8.991, 5.519], [7.482, 8.478, 12.033], [2.862, 0.304, 11.713], [7.155, 2.201, 10.667], [2.056, 1.378, 8.988], [2.256, 7.793, 12.091], [9.253, 8.266, 10.003], [5.516, 0.815, 13.616], [6.661, 6.689, 10.412], [6.771, 3.964, 14.567], [9.952, 4.175, 10.533], [3.216, 1.7, 12.412], [1.498, 8.148, 5.39], [10.365, 4.466, 8.977], [8.538, 1.676, 11.377], [6.758, 9.815, 5.759], [2.825, 8.132, 7.6], [6.07, 3.27, 9.917], [8.307, 6.558, 8.27], [2.994, 7.885, 5.993], [3.88, 7.991, 9.999], [2.743, 0.515, 10.128], [2.762, 2.066, 13.917], [8.932, 0.849, 6.809], [10.088, 8.544, 12.386], [9.318, 9.075, 5.492], [3.603, 5.219, 7.07], [0.397, 2.699, 7.062], [4.455, 2.186, 7.457], [5.073, 0.924, 6.62], [4.016, 3.073, 14.385], [0.434, 4.588, 11.773], [5.297, 2.321, 8.856], [10.45, 8.149, 7.599], [1.056, 3.74, 8.171], [4.96, 7.362, 12.274], [9.045, 8.014, 8.429], [8.076, 9.159, 7.851], [2.074, 5.805, 24.55], [1.099, 4.939, 18.572], [9.069, 5.805, 24.547], [0.47, 5.079, 16.534], [5.456, 7.189, 20.82], [3.858, 6.0, 20.41], [0.177, 7.466, 19.174], [7.172, 0.862, 20.491], [9.062, 2.996, 24.606], [2.068, 0.555, 24.556], [0.32, 1.847, 24.184], [0.324, 0.593, 22.601], [9.13, 2.932, 17.997], [9.076, 9.684, 23.087], [9.074, 0.556, 24.558], [0.319, 3.319, 22.798], [3.821, 7.095, 24.183], [0.068, 2.428, 19.291], [10.271, 6.999, 16.363], [5.571, 8.245, 24.61], [7.231, 6.038, 20.548], [5.567, 0.554, 24.543], [1.929, 8.613, 19.182], [7.329, 0.588, 22.6], [2.072, 4.432, 23.079], [6.852, 10.392, 18.783], [2.066, 4.586, 20.924], [7.568, 7.676, 19.516], [2.113, 3.312, 19.254], [3.185, 1.717, 18.433], [9.066, 4.43, 23.081], [7.307, 5.841, 22.6], [0.474, 5.933, 20.332], [3.742, 0.676, 20.402], [0.678, 10.141, 18.816], [5.564, 4.435, 23.083], [2.074, 2.997, 24.607], [9.097, 5.164, 20.822], [2.071, 8.247, 24.609], [10.463, 3.017, 16.478], [2.035, 9.856, 20.946], [5.649, 4.63, 20.961], [7.326, 8.565, 22.798], [4.03, 7.221, 18.679], [5.566, 5.803, 24.561], [9.011, 0.068, 20.832], [3.809, 0.586, 22.595], [5.371, 0.499, 16.29], [5.572, 9.676, 23.08], [5.564, 2.995, 24.607], [3.927, 4.332, 19.134], [3.822, 8.562, 22.79], [2.697, 3.695, 16.459], [3.816, 1.846, 24.176], [3.923, 1.905, 16.615], [3.818, 3.309, 22.782], [9.19, 4.875, 17.6], [7.32, 7.094, 24.185], [0.324, 8.565, 22.788], [0.326, 5.842, 22.596], [7.314, 3.315, 22.788], [0.41, 0.693, 20.409], [0.324, 7.099, 24.178], [2.073, 9.683, 23.081], [3.825, 5.838, 22.599], [5.626, 8.583, 19.316], [5.32, 1.999, 20.291], [2.413, 6.172, 16.029], [7.317, 1.849, 24.179], [9.076, 8.245, 24.61], [8.98, 9.1, 17.041], [2.041, 8.738, 17.04], [4.616, 8.977, 14.771], [9.67, 1.832, 14.843], [2.718, 1.07, 15.163], [4.113, 7.796, 16.422], [6.938, 6.079, 13.097], [3.381, 4.887, 15.094], [7.598, 2.594, 19.412], [6.188, 8.47, 17.302], [5.462, 3.032, 17.373], [0.408, 8.814, 16.085], [10.429, 10.459, 15.35], [7.449, 6.382, 15.682], [5.609, 9.988, 20.966], [5.774, 3.574, 19.114], [3.846, 9.692, 19.067], [6.791, 5.148, 18.754], [7.173, 9.862, 15.051], [1.174, 8.345, 14.408], [7.436, 10.152, 16.909], [6.072, 2.725, 12.96], [2.133, 1.91, 20.733], [2.198, 7.126, 20.637], [8.281, 6.932, 17.497], [8.296, 1.419, 16.798]]}, "structure_after_r2SCAN": {"cell_angstrom": [10.5, 10.5, 30.0], "elements": "Si Si O O O Si O Si Si O O Si O O Si O O O O O O Si O O Si Si Si Si O O O Si O O O O Si O Si O O O O O Si O O O Si O O Si O Si O O Si O O O Si O Si O O O O O Si O Si O O O O Hf O Hf O Hf O O Hf O Hf Hf O O Hf O O O Hf O Hf O Hf O O O Hf O Hf O Hf Hf O Hf O O O O O O O O O O O O Hf O O O O Hf Hf O O Hf O O O Hf Hf Hf O Hf O O Hf O O O O Y O Y O Ta O O O Ta O O O Ta O O O O Ta Y O O Y O", "tags": "011011000100011110110110101111011001110111111100100100111010000011000100212111112222122221121212211111221112212111212121221212121222212221112211111111111111111111111111", "positions_angstrom": [[5.265, 9.789, 6.446], [7.573, 5.733, 9.497], [0.171, 5.275, 14.365], [4.364, 3.748, 6.85], [8.602, 5.115, 10.623], [1.085, 4.735, 13.17], [2.082, 4.79, 7.501], [4.171, 7.804, 8.459], [0.012, 1.104, 7.172], [4.068, 9.872, 11.92], [4.382, 6.175, 8.178], [0.307, 8.926, 6.181], [2.952, 1.602, 7.655], [8.792, 0.188, 11.199], [8.9, 9.079, 11.385], [5.293, 3.86, 11.168], [5.166, 6.176, 15.066], [5.263, 8.869, 7.823], [9.771, 2.645, 10.741], [2.548, 5.441, 13.285], [6.665, 4.502, 8.971], [3.794, 8.317, 11.576], [1.798, 2.933, 9.39], [0.81, 10.486, 6.284], [5.693, 10.729, 14.679], [8.231, 9.89, 6.418], [1.152, 8.953, 12.791], [6.537, 7.219, 11.909], [1.401, 3.143, 13.641], [1.521, 10.48, 12.361], [0.596, 0.721, 8.67], [6.817, 5.826, 14.613], [8.457, 2.24, 12.942], [3.448, 6.298, 5.81], [4.139, 8.991, 5.519], [7.514, 8.515, 12.02], [2.925, 0.472, 11.703], [7.197, 2.302, 10.658], [2.056, 1.378, 8.988], [2.278, 7.994, 12.091], [9.255, 8.326, 9.997], [5.588, 1.257, 13.493], [6.641, 6.741, 10.364], [7.051, 4.25, 14.729], [9.961, 4.242, 10.526], [3.237, 1.895, 12.353], [1.498, 8.148, 5.39], [10.365, 4.466, 8.977], [8.564, 1.776, 11.385], [6.758, 9.815, 5.759], [2.825, 8.132, 7.6], [6.059, 3.288, 9.906], [8.307, 6.558, 8.27], [2.994, 7.885, 5.993], [3.899, 8.058, 9.998], [2.812, 0.563, 10.108], [2.912, 2.435, 13.828], [8.932, 0.849, 6.809], [10.128, 8.682, 12.364], [9.318, 9.075, 5.492], [3.603, 5.219, 7.07], [0.397, 2.699, 7.062], [4.455, 2.186, 7.457], [5.073, 0.924, 6.62], [4.13, 3.519, 14.203], [0.475, 4.778, 11.683], [5.297, 2.321, 8.856], [10.45, 8.149, 7.599], [1.056, 3.74, 8.171], [4.981, 7.497, 12.276], [9.045, 8.014, 8.429], [8.076, 9.159, 7.851], [2.199, 6.608, 24.434], [1.209, 5.617, 18.419], [9.194, 6.608, 24.431], [0.547, 5.65, 16.39], [5.582, 7.912, 20.712], [3.983, 6.708, 20.296], [0.306, 8.173, 19.038], [7.295, 1.557, 20.354], [9.188, 3.798, 24.49], [2.193, 1.357, 24.44], [0.446, 2.649, 24.068], [0.45, 1.396, 22.485], [9.252, 3.51, 17.867], [9.201, 10.487, 22.971], [9.199, 1.359, 24.442], [0.445, 4.122, 22.682], [3.947, 7.898, 24.067], [0.196, 3.13, 19.194], [10.34, 7.537, 16.269], [5.696, 9.047, 24.494], [7.355, 6.743, 20.425], [5.692, 1.357, 24.427], [2.05, 9.332, 19.082], [7.454, 1.39, 22.484], [2.197, 5.235, 22.963], [6.981, 11.042, 18.659], [2.197, 5.328, 20.788], [7.703, 8.348, 19.384], [2.241, 4.011, 19.141], [3.323, 2.372, 18.38], [9.192, 5.233, 22.965], [7.432, 6.644, 22.485], [0.602, 6.652, 20.188], [3.868, 1.388, 20.286], [0.801, 10.852, 18.704], [5.69, 5.237, 22.967], [2.199, 3.8, 24.491], [9.226, 5.903, 20.713], [2.197, 9.05, 24.493], [10.627, 3.572, 16.403], [2.168, 10.606, 20.834], [5.765, 5.359, 20.843], [7.451, 9.368, 22.682], [4.18, 7.873, 18.57], [5.692, 6.605, 24.445], [9.143, 0.797, 20.725], [3.934, 1.388, 22.479], [5.541, 1.044, 16.178], [5.697, 10.479, 22.964], [5.689, 3.798, 24.491], [4.056, 5.03, 19.003], [3.948, 9.364, 22.674], [2.893, 4.188, 16.353], [3.942, 2.648, 24.061], [4.077, 2.429, 16.566], [3.944, 4.112, 22.666], [9.27, 5.433, 17.458], [7.446, 7.897, 24.069], [0.45, 9.368, 22.672], [0.451, 6.645, 22.48], [7.439, 4.118, 22.672], [0.542, 1.424, 20.298], [0.449, 7.901, 24.063], [2.198, 10.486, 22.965], [3.951, 6.641, 22.483], [5.757, 9.266, 19.202], [5.456, 2.713, 20.189], [2.518, 6.644, 15.839], [7.442, 2.651, 24.063], [9.202, 9.048, 24.494], [9.098, 9.654, 16.927], [2.164, 9.267, 16.962], [4.736, 9.458, 14.739], [9.782, 2.358, 14.776], [2.907, 1.531, 15.144], [4.19, 8.25, 16.341], [6.923, 6.072, 12.983], [3.493, 5.328, 14.937], [7.722, 3.279, 19.293], [6.331, 9.041, 17.198], [5.592, 3.614, 17.289], [0.507, 9.358, 16.037], [10.601, 10.998, 15.268], [7.591, 6.876, 15.474], [5.733, 10.716, 20.845], [5.887, 4.259, 18.992], [3.974, 10.373, 18.959], [6.898, 5.844, 18.616], [7.297, 10.367, 14.938], [1.241, 8.764, 14.391], [7.554, 10.712, 16.79], [6.279, 3.164, 12.964], [2.267, 2.651, 20.637], [2.329, 7.853, 20.512], [8.322, 7.489, 17.337], [8.453, 1.96, 16.69]]}, "run_times": ["melt and quench of 2 cells with the learned potential PET-MAD, 64 runs (168 atoms): 2,266 to 6,217 s each on 4 vCPUs (AMD EPYC, Intel Xeon).", "r²SCAN relaxation, 128 runs (168 atoms): 132 to 744 s each on 16 vCPUs (AMD EPYC, Intel Xeon).", "HSE06 single point, 4 runs (168 atoms): 416 to 631 s each on 16 vCPUs (AMD EPYC)."]}